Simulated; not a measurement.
{"material": "amorphous Ti₂₉W₂₇Nb₂₄La₂₀ oxide", "family": "optical oxide films and glasses", "design": {"base": "La", "second": "W", "second_percent": 27, "third": "Nb", "third_percent": 24, "fourth": "Ti", "fourth_percent": 29}, "nominal_atomic_percent": {"La": 6.08, "Nb": 7.29, "O": 69.6, "Ti": 8.81, "W": 8.21}, "method": "One cell of this glass, which learned potentials quenched from the melt and DFT then relaxed. One cell's values scatter about the glass's. Springs kept the hot anions from pairing. So fast a quench leaves more disorder than a real glass has, and the composition may really crystallise or unmix. VASP then calculated the cells in r²SCAN+rVV10 at one k-point, without spin. A cell counts as relaxed if no force is over 0.15 eV/Å. A learned potential proposes how the ions follow a strain or a field, and directions in which it slides are pinned. That can leave one cell's modulus a fifth too high. The moduli are Voigt's averages, an upper bound. Neighbours are counted within 1.32 times the cation's usual distance to its three nearest anions, and their means are over the cations. The mean bond length averages each kind of bond's median. The formation energy is from the elements' crystals and molecules, whose runs had their own cutoff and k-meshes, with no correction. The electrons' responses are plain r²SCAN's. The spectrum is of independent electrons on a finer mesh, with the empty bands raised by HSE06's shift. Tauc's line is fitted where α is 30,000 to 200,000 per cm, and no gap is given where it ends well below the cells' lowest transitions. The index is at 633 nm, from ε∞ in a finite field, with that spectrum's dispersion.", "check_against_measurements": {"summary": "Against measurements on dense films and bulk glasses of oxides and oxynitrides, this method's mean error, and its root-mean-square error in a change, were: density 1% low and 5% (45 cases); Young's modulus 18% low and 21% (29 cases); index 1% high and 3% (34 cases); dielectric constant κ 3% low and 37% (76 cases); Tauc gap 13% low and 23% (31 cases, and 1 with no value). Over amorphous materials of all sorts, they were 1% high and 2% for 50 bond lengths, and 1% high and 13% for 53 coordination numbers. No formation energy or thermal conductivity was compared.", "properties": {"density": {"bar": "met", "least_change_taken_as_resolved": "12%"}, "Young's modulus": {"bar": "missed, with an error in a change of 21% (23% among films), against a bar of 11% and 64% for predicting no change", "least_change_taken_as_resolved": "26%"}, "refractive index": {"bar": "missed, with an error in a change of 4.1% among films, against a bar of 3.5% and 19% for predicting no change", "least_change_taken_as_resolved": "7%"}, "dielectric constant κ": {"bar": "missed, with an error in a change of 37% (45% among films), against a bar of 15% and 90% for predicting no change", "least_change_taken_as_resolved": "57%"}, "Tauc gap": {"bar": "missed, with an error in a change of 23%, against a bar of 9% and 39% for predicting no change", "least_change_taken_as_resolved": "26%"}, "mean bond length": {"bar": "missed, with an error in a change of 2.7% among films, against a bar of 2% and 22% for predicting no change", "least_change_taken_as_resolved": "4%"}, "mean coordination number": {"bar": "missed, with an error in a change of 13% (15% among films), against a bar of 10% and 69% for predicting no change", "least_change_taken_as_resolved": "17%"}}}, "doubts": [], "atoms_in_the_cell": {"La": 5, "Nb": 7, "O": 70, "Ti": 9, "W": 9}, "density_g_per_cm3": 5.366, "youngs_modulus_gpa": 74.724, "mean_coordination": 5.733, "mean_bond_length_angstrom": 2.04, "formation_energy_ev_per_atom": -2.91, "static_dielectric_constant": 19.167, "refractive_index": 2.116, "tauc_gap_ev": 4.247, "bulk_modulus_gpa": 57.328, "shear_modulus_gpa": 29.126, "electronic_dielectric_constant": 4.256, "hse06_gap_between_levels_at_gamma_ev": 4.29, "failures": [], "structure_from_the_learned_potential": {"cubic_cell_side_angstrom": 11.307, "positions_angstrom": {"La": [[7.248, 7.359, 9.734], [8.137, 4.372, 3.552], [4.688, 2.999, 5.631], [10.395, 1.353, 5.389], [4.05, 10.031, 9.832]], "Nb": [[9.791, 0.633, 0.558], [1.253, 9.837, 1.287], [2.551, 3.063, 0.492], [1.679, 10.534, 6.756], [1.263, 7.479, 8.417], [2.457, 1.237, 3.527], [5.056, 10.867, 5.705]], "O": [[6.556, 5.507, 1.957], [4.827, 9.806, 0.946], [10.117, 4.995, 0.024], [1.865, 1.965, 10.488], [6.317, 2.871, 8.032], [0.562, 8.322, 3.005], [1.52, 0.052, 5.102], [9.356, 10.757, 6.067], [7.551, 8.888, 3.44], [0.617, 5.703, 7.604], [7.567, 0.301, 8.066], [11.248, 8.65, 0.43], [10.855, 11.26, 10.069], [0.713, 6.532, 10.042], [0.459, 2.812, 8.471], [9.247, 3.178, 6.91], [2.77, 3.711, 7.125], [0.256, 0.455, 7.428], [1.098, 8.816, 6.765], [9.195, 6.832, 1.881], [5.25, 7.819, 8.406], [2.169, 10.37, 11.161], [4.984, 5.187, 7.213], [8.556, 2.095, 4.174], [2.802, 6.975, 7.043], [7.502, 6.543, 4.154], [8.037, 3.38, 1.307], [2.532, 4.805, 10.832], [2.663, 8.057, 1.277], [9.459, 7.509, 10.48], [5.354, 7.412, 5.539], [10.032, 2.344, 11.21], [0.96, 6.302, 1.257], [2.988, 1.61, 1.754], [8.93, 10.164, 0.181], [3.434, 5.65, 2.326], [6.37, 9.803, 10.114], [2.764, 2.997, 4.147], [7.751, 0.913, 10.789], [0.586, 1.843, 3.534], [8.887, 0.851, 2.122], [2.296, 11.2, 8.591], [0.062, 11.293, 1.462], [7.526, 5.209, 10.713], [3.091, 7.878, 3.772], [6.706, 0.252, 4.539], [2.724, 7.831, 9.565], [8.202, 3.032, 9.432], [6.556, 0.179, 1.782], [8.761, 9.291, 8.799], [2.583, 10.335, 2.641], [5.14, 1.019, 6.751], [5.257, 0.964, 9.686], [6.496, 9.722, 6.286], [1.281, 3.651, 1.658], [6.96, 4.089, 5.748], [10.414, 4.188, 3.387], [8.423, 8.168, 6.306], [3.601, 10.025, 6.603], [0.434, 3.496, 5.667], [6.14, 2.658, 3.291], [4.545, 3.742, 0.761], [5.283, 7.573, 2.339], [4.943, 9.787, 3.857], [4.607, 6.471, 11.182], [0.139, 8.834, 8.982], [4.051, 0.83, 4.493], [7.921, 5.569, 7.994], [7.175, 8.297, 0.721], [1.295, 5.646, 3.993]], "Ti": [[6.957, 10.117, 0.433], [2.228, 6.554, 11.082], [0.836, 0.903, 9.179], [0.755, 3.77, 3.494], [10.457, 6.837, 0.581], [10.051, 9.285, 10.096], [7.461, 7.438, 2.371], [7.157, 8.085, 5.076], [8.276, 9.896, 7.078]], "W": [[1.051, 3.973, 7.263], [6.91, 1.4, 9.262], [8.716, 3.906, 11.084], [7.722, 3.93, 7.382], [4.577, 6.874, 7.051], [4.871, 5.446, 1.298], [7.199, 1.214, 3.166], [4.183, 9.018, 2.466], [1.741, 7.019, 2.929]]}}, "structure_relaxed_by_dft": {"cubic_cell_side_angstrom": 11.208, "positions_angstrom": {"La": [[7.095, 7.263, 9.685], [8.113, 4.402, 3.576], [4.696, 2.95, 5.72], [10.319, 1.301, 5.277], [4.004, 9.94, 9.668]], "Nb": [[9.698, 0.629, 0.607], [1.242, 9.734, 1.269], [2.645, 3.02, 0.422], [1.578, 10.371, 6.681], [1.172, 7.373, 8.293], [2.497, 1.216, 3.457], [4.932, 10.73, 5.719]], "O": [[6.547, 5.453, 1.969], [4.791, 9.743, 0.891], [10.009, 4.929, 0.037], [1.9, 1.929, 10.348], [6.261, 2.813, 7.891], [0.612, 8.244, 2.983], [1.514, 0.038, 5.054], [9.246, 10.636, 5.961], [7.516, 8.875, 3.417], [0.452, 5.624, 7.527], [7.464, 0.283, 7.998], [11.129, 8.563, 0.444], [10.748, 11.147, 10.023], [0.63, 6.434, 9.958], [0.416, 2.731, 8.389], [9.281, 3.239, 6.834], [2.725, 3.721, 7.112], [0.178, 0.372, 7.365], [0.957, 8.651, 6.648], [9.109, 6.753, 1.912], [5.147, 7.865, 8.312], [2.115, 10.276, 11.018], [4.977, 5.206, 7.226], [8.476, 2.139, 4.173], [2.687, 6.841, 6.946], [7.366, 6.528, 4.133], [7.988, 3.297, 1.378], [2.611, 4.79, 10.669], [2.658, 8.011, 1.238], [9.332, 7.432, 10.412], [5.244, 7.373, 5.461], [9.954, 2.317, 11.091], [0.936, 6.222, 1.255], [3.087, 1.599, 1.697], [8.836, 10.099, 0.193], [3.414, 5.652, 2.13], [6.32, 9.774, 9.991], [2.783, 2.969, 4.107], [7.662, 0.963, 10.732], [0.633, 1.794, 3.42], [8.792, 0.804, 2.184], [2.269, 11.09, 8.445], [0.075, 11.192, 1.489], [7.39, 5.092, 10.671], [3.132, 7.808, 3.723], [6.6, 0.359, 4.626], [2.665, 7.693, 9.444], [8.112, 3.011, 9.303], [6.431, 0.236, 1.828], [8.678, 9.198, 8.733], [2.61, 10.274, 2.612], [4.89, 0.906, 6.87], [5.143, 1.018, 9.667], [6.413, 9.646, 6.273], [1.363, 3.604, 1.58], [6.924, 4.089, 5.751], [10.378, 4.144, 3.288], [8.308, 8.074, 6.276], [3.507, 9.765, 6.536], [0.479, 3.402, 5.558], [6.048, 2.727, 3.328], [4.626, 3.696, 0.663], [5.286, 7.519, 2.278], [4.962, 9.705, 3.825], [4.836, 6.457, 10.953], [0.177, 8.796, 8.936], [4.044, 0.803, 4.485], [7.924, 5.559, 7.988], [7.127, 8.288, 0.715], [1.374, 5.564, 3.977]], "Ti": [[6.852, 10.099, 0.427], [2.16, 6.486, 10.945], [0.815, 0.871, 9.1], [0.815, 3.717, 3.407], [10.343, 6.756, 0.591], [9.947, 9.206, 10.026], [7.389, 7.418, 2.356], [7.052, 8.072, 5.032], [8.191, 9.811, 7.034]], "W": [[0.987, 3.915, 7.185], [6.797, 1.402, 9.184], [8.623, 3.822, 11.03], [7.74, 3.92, 7.372], [4.475, 6.863, 6.987], [4.926, 5.416, 1.179], [7.09, 1.267, 3.199], [4.169, 8.958, 2.436], [1.785, 6.922, 2.884]]}}, "run_times": ["melt and quench on the learned potential PET-MAD-S 1.6 (with VASP's single points, to correct its pressure), 6 runs (100 to 102 atoms): 7,732 to 8,349 s each on 4 vCPUs (AMD EPYC).", "r²SCAN+rVV10 relaxation in VASP, 6 runs (100 to 102 atoms): 1,163 to 3,963 s each on 16 vCPUs (AMD EPYC).", "r²SCAN response to a field in VASP, 4 runs (100 to 102 atoms): 2,377 to 7,745 s each on 16 vCPUs (AMD EPYC, Intel Xeon).", "r²SCAN+rVV10 force constants in VASP, 4 runs (100 to 102 atoms): 805 to 1,276 s each on 16 vCPUs (AMD EPYC, Intel Xeon).", "r²SCAN+rVV10 elastic constants in VASP, 6 runs (100 to 102 atoms): 1,255 to 8,012 s each on 16 vCPUs (AMD EPYC, Intel Xeon).", "HSE06 levels in VASP, 4 runs (100 to 102 atoms): 453 to 615 s each on 16 vCPUs (AMD EPYC).", "r²SCAN optical spectrum in VASP, 4 runs (100 to 102 atoms): 1,303 to 3,358 s each on 16 vCPUs (AMD EPYC).", "a step, with no result, 2 runs: 5,804 to 8,405 s each on 16 vCPUs (AMD EPYC, Intel Xeon)."]}